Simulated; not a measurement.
{"material": "amorphous Sc₀.₈Er₀.₂O₁.₅ on Si", "family": "amorphous insulators on silicon, germanium and other cubic channels", "design": {"channel": "Si", "host": "Sc", "guest": "Er", "share": 0.2, "nitrogen": 0}, "what": "one periodic stack of amorphous Sc₀.₈Er₀.₂O₁.₅ and Si(001), with two interfaces", "formula": "Er9Sc37O85Si88", "method": "A stack is periodic, with two abrupt interfaces on Si(001), and has no native oxide, interlayer, hydrogen or fixed charge. The insulator has just enough extra anions to take the electrons of the faces' cut bonds. The insulator was melted and quenched between the faces by the learned potential PET-MAD, with every mass set to 25 u, under restraints that keep the channel whole, its back bonds free of anions, the anions apart and the film unpolarised. Then r²SCAN relaxed it for up to about eight steps at one k-point, with the channel's inner planes held, and lined up the two sides by the potentials at their atoms. The insulator's edges are medians over 6 cells of the glass alone, which PET-MAD quenched and r²SCAN relaxed. They are from PBE0 with 1/ε∞ of exact exchange, in one snapshot of PET-MAD's zero-point and 300 K vibrations. The channel's edges are HSE06's at r²SCAN's lattice, with the valence edge raised as spin–orbit coupling raises r²SCAN's. The code is our DFT code, but for the channel's lattice and spin–orbit shift and the glass's ε∞, which are VASP's.", "check_against_measurements": {"summary": "This method failed its check, against internal photoemission from one group on 12 channels and photoemission from seven groups on silicon. Between channels, a change in the insulator's conduction edge over the channel's valence edge was 0.68 eV off (root mean square), where 0.5 was allowed and predicting no change gives 0.70. A change of insulator was 0.69 eV off for electrons, against 0.64, and 0.87 for holes, against 0.92. Without silica, both were about twice as far off as predicting no change. Against internal photoemission, the conduction edges of insulators other than silica lay 0.5 eV too low on silicon, on average, and 0.5 eV too high on germanium. Barriers for holes were 0.7 eV too high on average, and Al₂O₃'s and HfO₂'s on silicon 0.9 to 2.3 eV too high. Nine of the alloy channels weren't compared, SiGe among them. The channel's gap, which the barrier for electrons subtracts, is unchecked, as are the density, the permittivity and the bonds.", "properties": {}}, "known_limit": "Where our DFT code holds a lanthanide's 4f shell in the core, it uses pslibrary's PAW files with an added f projector. That projector was set by agreement with VASP, so a repeat in VASP isn't wholly independent.", "caveats": ["The potential feels no long-range field, and it sets where the ions near the interface end up, and so the interface's dipole. Melting eight pairs again in r²SCAN moved their mean barriers by up to 0.7 eV, and the standard errors leave that out.", "A stack has a gap if r²SCAN gives it over 0.3 eV at its one k-point. The others are averaged in, and the mean is unsound if they are the majority.", "The learned potential treated Er as Y. DFT has Er with its 4f shell in the core, so the edges leave out any 4f levels.", "By our own rule, a cell is partly crystallised if its cations' strongest Bragg peak is over half a perfect crystal's. Glassy ones have 0.15 to 0.4 of it, and some lie between.", "The hybrid's gaps of these glasses can miss those of real films by about 2 eV either way. Silica's is 9.9 eV against a measured 8.9 (Afanas'ev and Stesmans, 2000)."], "against_photoemission": "This very pair wasn't compared. In the check's Sc₂O₃ on Si, the insulator's conduction edge over the channel's valence edge is 0.33 eV below one group's measured value, and the barrier for holes is 0.51 eV above what follows from that group's gap of the insulator. This design may miss by another amount.", "this_stack": {"electron_barrier_ev": 1.839, "hole_barrier_ev": 3.002, "r2scan_gap_at_one_k_point_ev": 0.96}, "mean_of_all_stacks": {"electron_barrier_ev": 1.636, "hole_barrier_ev": 3.205, "percent_with_a_gap": 100.0}, "partly_crystallised": false, "strongest_bragg_peak_of_the_cations": 0.342, "mean_atom_of_the_channel_faces": {"bonds_to_insulator_anions": 2.0, "bonds_to_insulator_cations": 0.0, "bonds_along_the_face": 0.0, "share_with_under_four_bonds": 0.0}, "largest_force_left_ev_angstrom": 0.097, "quench_ps": 13.8, "structure_from_learned_potential": {"lattice_angstrom": [[10.88, 0.0, 0.0], [0.0, 10.88, 0.0], [0.0, 0.0, 30.03]], "sites_fractional": [["Si", 0.018, 0.0422, 0.4549], ["Si", 0.2481, 0.2277, 0.4614], ["Si", 0.0233, 0.5232, 0.4547], ["Si", 0.2231, 0.7432, 0.4598], ["Si", 0.5202, 0.0219, 0.452], ["Si", 0.7239, 0.2354, 0.4555], ["Si", 0.5162, 0.5318, 0.4553], ["Si", 0.7335, 0.7298, 0.4566], ["Si", 0.1403, 0.3792, 0.4136], ["Si", 0.3777, 0.1287, 0.408], ["Si", 0.1206, 0.8842, 0.4114], ["Si", 0.3723, 0.6383, 0.4117], ["Si", 0.62, 0.3821, 0.4106], ["Si", 0.8741, 0.1388, 0.4086], ["Si", 0.6294, 0.8746, 0.4101], ["Si", 0.8765, 0.6252, 0.4093], ["Si", 0.0067, 0.2597, 0.3646], ["Si", 0.2513, 0.0008, 0.3638], ["Si", 0.9999, 0.7541, 0.364], ["Si", 0.2552, 0.5039, 0.3647], ["Si", 0.5005, 0.2548, 0.3629], ["Si", 0.754, 0.0017, 0.3639], ["Si", 0.4998, 0.7552, 0.3638], ["Si", 0.7513, 0.4994, 0.3637], ["Si", 0.125, 0.125, 0.317], ["Si", 0.375, 0.375, 0.317], ["Si", 0.125, 0.625, 0.317], ["Si", 0.375, 0.875, 0.317], ["Si", 0.625, 0.125, 0.317], ["Si", 0.875, 0.375, 0.317], ["Si", 0.625, 0.625, 0.317], ["Si", 0.875, 0.875, 0.317], ["Si", 0.0, 0.0, 0.2717], ["Si", 0.25, 0.25, 0.2717], ["Si", 0.0, 0.5, 0.2717], ["Si", 0.25, 0.75, 0.2717], ["Si", 0.5, 0.0, 0.2717], ["Si", 0.75, 0.25, 0.2717], ["Si", 0.5, 0.5, 0.2717], ["Si", 0.75, 0.75, 0.2717], ["Si", 0.125, 0.375, 0.2264], ["Si", 0.375, 0.125, 0.2264], ["Si", 0.125, 0.875, 0.2264], ["Si", 0.375, 0.625, 0.2264], ["Si", 0.625, 0.375, 0.2264], ["Si", 0.875, 0.125, 0.2264], ["Si", 0.625, 0.875, 0.2264], ["Si", 0.875, 0.625, 0.2264], ["Si", 0.0, 0.25, 0.1811], ["Si", 0.25, 0.0, 0.1811], ["Si", 0.0, 0.75, 0.1811], ["Si", 0.25, 0.5, 0.1811], ["Si", 0.5, 0.25, 0.1811], ["Si", 0.75, 0.0, 0.1811], ["Si", 0.5, 0.75, 0.1811], ["Si", 0.75, 0.5, 0.1811], ["Si", 0.125, 0.125, 0.1359], ["Si", 0.375, 0.375, 0.1359], ["Si", 0.125, 0.625, 0.1359], ["Si", 0.375, 0.875, 0.1359], ["Si", 0.625, 0.125, 0.1359], ["Si", 0.875, 0.375, 0.1359], ["Si", 0.625, 0.625, 0.1359], ["Si", 0.875, 0.875, 0.1359], ["Si", 0.0045, 0.0, 0.091], ["Si", 0.254, 0.245, 0.0893], ["Si", 0.0025, 0.4989, 0.0901], ["Si", 0.2555, 0.7421, 0.0903], ["Si", 0.5066, 0.9981, 0.0891], ["Si", 0.753, 0.2433, 0.0898], ["Si", 0.5029, 0.4996, 0.0891], ["Si", 0.7491, 0.7458, 0.0908], ["Si", 0.1313, 0.3749, 0.0448], ["Si", 0.3836, 0.1216, 0.0428], ["Si", 0.133, 0.8736, 0.0485], ["Si", 0.3764, 0.6185, 0.0407], ["Si", 0.6301, 0.3712, 0.0455], ["Si", 0.8811, 0.1188, 0.0431], ["Si", 0.632, 0.8689, 0.0428], ["Si", 0.87, 0.619, 0.0457], ["Si", 0.986, 0.2717, 0.0017], ["Si", 0.2736, 0.9751, 0.0009], ["Si", 0.996, 0.7547, 0.0076], ["Si", 0.2751, 0.4664, 0.9948], ["Si", 0.4938, 0.2658, 0.9981], ["Si", 0.7933, 0.9579, 0.9992], ["Si", 0.4833, 0.7667, 0.9979], ["Si", 0.7678, 0.475, 0.9976], ["O", 0.0782, 0.1853, 0.7733], ["O", 0.4771, 0.1012, 0.6696], ["O", 0.1175, 0.0838, 0.6317], ["O", 0.9526, 0.4527, 0.6099], ["O", 0.4077, 0.3825, 0.7744], ["O", 0.63, 0.12, 0.4685], ["Er", 0.0248, 0.8166, 0.5292], ["O", 0.3693, 0.8784, 0.7435], ["O", 0.9746, 0.5056, 0.8917], ["O", 0.3779, 0.872, 0.9838], ["Sc", 0.4189, 0.781, 0.8006], ["O", 0.6063, 0.0926, 0.581], ["O", 0.9455, 0.6637, 0.5642], ["O", 0.8832, 0.7374, 0.7866], ["O", 0.3553, 0.8555, 0.6491], ["O", 0.0687, 0.6746, 0.9721], ["O", 0.2374, 0.8005, 0.5104], ["Sc", 0.1495, 0.8357, 0.8476], ["O", 0.559, 0.9814, 0.8057], ["Er", 0.7512, 0.1252, 0.6949], ["O", 0.7827, 0.0093, 0.8603], ["O", 0.7787, 0.2547, 0.9075], ["O", 0.8811, 0.7788, 0.6925], ["O", 0.6971, 0.2857, 0.6522], ["Sc", 0.9376, 0.3339, 0.9068], ["O", 0.579, 0.2257, 0.8531], ["O", 0.2168, 0.4501, 0.8418], ["Sc", 0.6183, 0.6434, 0.8962], ["O", 0.8838, 0.3781, 0.9841], ["Sc", 0.9392, 0.8974, 0.7454], ["O", 0.506, 0.4209, 0.5947], ["Er", 0.0093, 0.9093, 0.6427], ["O", 0.8512, 0.509, 0.7078], ["O", 0.9016, 0.8555, 0.9819], ["Sc", 0.4164, 0.2296, 0.7341], ["Sc", 0.695, 0.7618, 0.6893], ["O", 0.6363, 0.7872, 0.6137], ["O", 0.3978, 0.6426, 0.5802], ["O", 0.34, 0.5978, 0.7176], ["O", 0.2161, 0.0259, 0.9559], ["Sc", 0.5624, 0.599, 0.6097], ["O", 0.4824, 0.4638, 0.8851], ["Sc", 0.1431, 0.126, 0.9084], ["O", 0.5667, 0.234, 0.9522], ["O", 0.6539, 0.945, 0.6819], ["O", 0.3836, 0.9782, 0.5835], ["Sc", 0.3125, 0.8048, 0.5783], ["O", 0.1977, 0.4615, 0.5846], ["Sc", 0.8842, 0.612, 0.8462], ["Sc", 0.3665, 0.4621, 0.5561], ["Er", 0.8096, 0.0915, 0.5491], ["O", 0.7127, 0.5701, 0.5739], ["O", 0.7929, 0.7826, 0.5027], ["Er", 0.2225, 0.0121, 0.7649], ["O", 0.8055, 0.0017, 0.7729], ["O", 0.1086, 0.3291, 0.6654], ["Sc", 0.2293, 0.4589, 0.6881], ["O", 0.9387, 0.035, 0.6948], ["Sc", 0.2719, 0.7655, 0.6969], ["O", 0.5239, 0.7281, 0.9477], ["Sc", 0.4327, 0.1177, 0.5457], ["Sc", 0.512, 0.2752, 0.6347], ["Sc", 0.0768, 0.5898, 0.6049], ["Sc", 0.8201, 0.3839, 0.7616], ["Sc", 0.8849, 0.8903, 0.9019], ["O", 0.3833, 0.3632, 0.9834], ["O", 0.1501, 0.459, 0.7495], ["Er", 0.8415, 0.4256, 0.5488], ["O", 0.9163, 0.2297, 0.5783], ["Sc", 0.3168, 0.3891, 0.8925], ["O", 0.2279, 0.487, 0.9433], ["Sc", 0.0834, 0.3539, 0.806], ["Sc", 0.6834, 0.1332, 0.8044], ["Sc", 0.7778, 0.7424, 0.5688], ["Sc", 0.3017, 0.0668, 0.643], ["Sc", 0.547, 0.9558, 0.6237], ["O", 0.9697, 0.4582, 0.4982], ["O", 0.0421, 0.2326, 0.953], ["O", 0.2522, 0.1354, 0.7069], ["O", 0.1181, 0.8595, 0.7126], ["Sc", 0.5332, 0.9682, 0.7367], ["O", 0.9553, 0.9996, 0.5019], ["O", 0.3136, 0.9343, 0.8429], ["O", 0.419, 0.3711, 0.6852], ["O", 0.1074, 0.6447, 0.4724], ["Sc", 0.4056, 0.8481, 0.9039], ["O", 0.3122, 0.248, 0.5101], ["Er", 0.7098, 0.845, 0.8139], ["O", 0.5016, 0.0077, 0.902], ["O", 0.5195, 0.7633, 0.8588], ["Sc", 0.854, 0.3869, 0.6602], ["O", 0.0389, 0.2407, 0.8617], ["O", 0.2466, 0.7499, 0.8984], ["O", 0.1288, 0.6126, 0.671], ["O", 0.7665, 0.7468, 0.8789], ["O", 0.4713, 0.5997, 0.7933], ["O", 0.6468, 0.4316, 0.7614], ["O", 0.0331, 0.9934, 0.8833], ["O", 0.6975, 0.5084, 0.951], ["Sc", 0.508, 0.5124, 0.7233], ["O", 0.8333, 0.2394, 0.8046], ["Sc", 0.2896, 0.5393, 0.7864], ["O", 0.452, 0.9897, 0.4978], ["Sc", 0.4217, 0.096, 0.8484], ["O", 0.3437, 0.2138, 0.6017], ["O", 0.0042, 0.744, 0.8758], ["O", 0.889, 0.2703, 0.7112], ["O", 0.769, 0.27, 0.5055], ["O", 0.1303, 0.134, 0.4702], ["Sc", 0.6394, 0.3685, 0.9061], ["Er", 0.1114, 0.2736, 0.5959], ["Er", 0.9899, 0.6195, 0.7333], ["O", 0.1335, 0.7923, 0.5948], ["O", 0.3696, 0.1297, 0.7857], ["O", 0.6284, 0.6265, 0.4705], ["O", 0.4437, 0.4813, 0.4976], ["O", 0.0539, 0.945, 0.7981], ["O", 0.704, 0.5069, 0.8571], ["O", 0.6098, 0.7961, 0.7501], ["Sc", 0.1157, 0.6241, 0.9131], ["O", 0.7585, 0.9937, 0.9486], ["O", 0.9448, 0.4854, 0.7964], ["Sc", 0.0625, 0.1824, 0.7019], ["O", 0.6026, 0.1574, 0.7439], ["Sc", 0.5481, 0.4428, 0.8166], ["O", 0.2391, 0.7159, 0.8015], ["Sc", 0.9555, 0.097, 0.8225], ["Sc", 0.6589, 0.0996, 0.908], ["O", 0.5981, 0.6034, 0.6758], ["O", 0.8818, 0.9107, 0.5835], ["O", 0.2997, 0.2075, 0.8852]]}, "structure_after_r2scan": {"lattice_angstrom": [[10.88, 0.0, 0.0], [0.0, 10.88, 0.0], [0.0, 0.0, 30.03]], "sites_fractional": [["Si", 0.0191, 0.0386, 0.454], ["Si", 0.246, 0.2281, 0.4595], ["Si", 0.0173, 0.5207, 0.4515], ["Si", 0.216, 0.7412, 0.4587], ["Si", 0.5145, 0.021, 0.4485], ["Si", 0.7225, 0.2307, 0.4544], ["Si", 0.5141, 0.5316, 0.4541], ["Si", 0.7326, 0.7275, 0.4536], ["Si", 0.1396, 0.379, 0.4127], ["Si", 0.3741, 0.1297, 0.4059], ["Si", 0.1195, 0.883, 0.4104], ["Si", 0.3697, 0.6381, 0.4115], ["Si", 0.6195, 0.381, 0.4109], ["Si", 0.8742, 0.1367, 0.4083], ["Si", 0.628, 0.874, 0.4091], ["Si", 0.8736, 0.6238, 0.4068], ["Si", 0.0064, 0.2585, 0.3642], ["Si", 0.2496, 0.9998, 0.3627], ["Si", 0.9993, 0.7533, 0.363], ["Si", 0.255, 0.5035, 0.3639], ["Si", 0.5007, 0.2549, 0.3624], ["Si", 0.7537, 0.0012, 0.3634], ["Si", 0.4989, 0.7538, 0.3632], ["Si", 0.7485, 0.4972, 0.3627], ["Si", 0.125, 0.125, 0.317], ["Si", 0.375, 0.375, 0.317], ["Si", 0.125, 0.625, 0.317], ["Si", 0.375, 0.875, 0.317], ["Si", 0.625, 0.125, 0.317], ["Si", 0.875, 0.375, 0.317], ["Si", 0.625, 0.625, 0.317], ["Si", 0.875, 0.875, 0.317], ["Si", 0.0, 0.0, 0.2717], ["Si", 0.25, 0.25, 0.2717], ["Si", 0.0, 0.5, 0.2717], ["Si", 0.25, 0.75, 0.2717], ["Si", 0.5, 0.0, 0.2717], ["Si", 0.75, 0.25, 0.2717], ["Si", 0.5, 0.5, 0.2717], ["Si", 0.75, 0.75, 0.2717], ["Si", 0.125, 0.375, 0.2264], ["Si", 0.375, 0.125, 0.2264], ["Si", 0.125, 0.875, 0.2264], ["Si", 0.375, 0.625, 0.2264], ["Si", 0.625, 0.375, 0.2264], ["Si", 0.875, 0.125, 0.2264], ["Si", 0.625, 0.875, 0.2264], ["Si", 0.875, 0.625, 0.2264], ["Si", 0.0, 0.25, 0.1811], ["Si", 0.25, 0.0, 0.1811], ["Si", 0.0, 0.75, 0.1811], ["Si", 0.25, 0.5, 0.1811], ["Si", 0.5, 0.25, 0.1811], ["Si", 0.75, 0.0, 0.1811], ["Si", 0.5, 0.75, 0.1811], ["Si", 0.75, 0.5, 0.1811], ["Si", 0.125, 0.125, 0.1359], ["Si", 0.375, 0.375, 0.1359], ["Si", 0.125, 0.625, 0.1359], ["Si", 0.375, 0.875, 0.1359], ["Si", 0.625, 0.125, 0.1359], ["Si", 0.875, 0.375, 0.1359], ["Si", 0.625, 0.625, 0.1359], ["Si", 0.875, 0.875, 0.1359], ["Si", 0.0028, 0.0004, 0.0906], ["Si", 0.253, 0.2451, 0.0889], ["Si", 0.0007, 0.4994, 0.0897], ["Si", 0.2531, 0.7434, 0.0901], ["Si", 0.5047, 0.9989, 0.0886], ["Si", 0.7512, 0.2438, 0.0894], ["Si", 0.5015, 0.4991, 0.0891], ["Si", 0.7479, 0.7463, 0.0904], ["Si", 0.1275, 0.3735, 0.044], ["Si", 0.3781, 0.1189, 0.0413], ["Si", 0.1276, 0.8718, 0.0475], ["Si", 0.3721, 0.6159, 0.0407], ["Si", 0.6248, 0.3686, 0.0446], ["Si", 0.8762, 0.1169, 0.0421], ["Si", 0.6288, 0.8693, 0.0419], ["Si", 0.8657, 0.6169, 0.0448], ["Si", 0.9808, 0.2698, 0.0013], ["Si", 0.267, 0.9711, 0.9993], ["Si", 0.9891, 0.7541, 0.0066], ["Si", 0.2706, 0.4643, 0.994], ["Si", 0.4875, 0.2633, 0.997], ["Si", 0.7872, 0.958, 0.9968], ["Si", 0.4788, 0.7639, 0.9988], ["Si", 0.7622, 0.4716, 0.9968], ["O", 0.0671, 0.1807, 0.771], ["O", 0.4717, 0.0743, 0.6632], ["O", 0.1088, 0.0678, 0.6306], ["O", 0.9365, 0.4412, 0.6112], ["O", 0.3988, 0.3815, 0.7739], ["O", 0.6234, 0.1188, 0.4648], ["Er", 0.0129, 0.8027, 0.5275], ["O", 0.3596, 0.8719, 0.7404], ["O", 0.9656, 0.4983, 0.8894], ["O", 0.3713, 0.8661, 0.9831], ["Sc", 0.4041, 0.7873, 0.8022], ["O", 0.6096, 0.0803, 0.5732], ["O", 0.9334, 0.6421, 0.5598], ["O", 0.8739, 0.7247, 0.7831], ["O", 0.2966, 0.8457, 0.6462], ["O", 0.0582, 0.6759, 0.9695], ["O", 0.2262, 0.7973, 0.5096], ["Sc", 0.1337, 0.8289, 0.8449], ["O", 0.5399, 0.9518, 0.8002], ["Er", 0.7471, 0.1106, 0.6976], ["O", 0.7681, 0.9971, 0.8544], ["O", 0.7672, 0.2503, 0.9021], ["O", 0.8782, 0.7628, 0.6878], ["O", 0.6792, 0.2631, 0.6525], ["Sc", 0.9263, 0.3289, 0.9066], ["O", 0.5655, 0.1977, 0.8519], ["O", 0.2082, 0.446, 0.8403], ["Sc", 0.613, 0.6438, 0.8965], ["O", 0.8774, 0.3742, 0.9821], ["Sc", 0.9285, 0.8838, 0.7422], ["O", 0.4881, 0.4026, 0.5927], ["Er", 0.0057, 0.8938, 0.6407], ["O", 0.8375, 0.4997, 0.7068], ["O", 0.8945, 0.8545, 0.9806], ["Sc", 0.4043, 0.2219, 0.7373], ["Sc", 0.6931, 0.7455, 0.6819], ["O", 0.6295, 0.7694, 0.6098], ["O", 0.3825, 0.6283, 0.5785], ["O", 0.3321, 0.5862, 0.7152], ["O", 0.2103, 0.0143, 0.9527], ["Sc", 0.5504, 0.5806, 0.6043], ["O", 0.4716, 0.4461, 0.8816], ["Sc", 0.1281, 0.1179, 0.9081], ["O", 0.5591, 0.2294, 0.9506], ["O", 0.6594, 0.934, 0.6761], ["O", 0.3933, 0.9552, 0.5824], ["Sc", 0.2979, 0.7897, 0.5774], ["O", 0.1818, 0.4452, 0.5805], ["Sc", 0.873, 0.6018, 0.8441], ["Sc", 0.3522, 0.4417, 0.5515], ["Er", 0.8158, 0.0822, 0.5468], ["O", 0.7032, 0.5507, 0.5693], ["O", 0.7956, 0.7774, 0.4999], ["Er", 0.2126, 0.0034, 0.7644], ["O", 0.7796, 0.9815, 0.7653], ["O", 0.115, 0.3129, 0.6636], ["Sc", 0.2193, 0.4502, 0.6874], ["O", 0.9308, 0.0224, 0.6926], ["Sc", 0.2525, 0.7533, 0.6989], ["O", 0.5187, 0.7238, 0.9484], ["Sc", 0.429, 0.1026, 0.5439], ["Sc", 0.4955, 0.2604, 0.6347], ["Sc", 0.0634, 0.5749, 0.6031], ["Sc", 0.809, 0.3722, 0.7591], ["Sc", 0.8698, 0.8854, 0.8982], ["O", 0.379, 0.362, 0.9808], ["O", 0.1394, 0.4554, 0.7485], ["Er", 0.8439, 0.4154, 0.5463], ["O", 0.9217, 0.2204, 0.5747], ["Sc", 0.3041, 0.3827, 0.892], ["O", 0.2204, 0.4861, 0.9426], ["Sc", 0.0775, 0.3488, 0.8047], ["Sc", 0.6641, 0.1101, 0.8025], ["Sc", 0.7694, 0.7239, 0.5646], ["Sc", 0.2951, 0.0416, 0.6419], ["Sc", 0.5603, 0.9513, 0.6168], ["O", 0.9598, 0.4513, 0.4933], ["O", 0.0346, 0.2286, 0.952], ["O", 0.2466, 0.117, 0.7063], ["O", 0.1014, 0.8452, 0.714], ["Sc", 0.5291, 0.9472, 0.7299], ["O", 0.9572, 0.9917, 0.5009], ["O", 0.298, 0.9278, 0.8395], ["O", 0.4092, 0.3559, 0.6853], ["O", 0.0993, 0.6427, 0.4703], ["Sc", 0.3929, 0.8376, 0.9063], ["O", 0.3116, 0.2518, 0.5081], ["Er", 0.7001, 0.8284, 0.807], ["O", 0.4872, 0.9969, 0.9013], ["O", 0.5025, 0.7517, 0.8602], ["Sc", 0.8254, 0.3797, 0.6581], ["O", 0.0228, 0.2352, 0.8596], ["O", 0.2337, 0.7442, 0.8953], ["O", 0.1159, 0.6006, 0.6702], ["O", 0.7556, 0.7424, 0.8742], ["O", 0.4602, 0.6039, 0.791], ["O", 0.6368, 0.4257, 0.7597], ["O", 0.019, 0.9876, 0.8807], ["O", 0.693, 0.5029, 0.9492], ["Sc", 0.5005, 0.5042, 0.7199], ["O", 0.8122, 0.2173, 0.7971], ["Sc", 0.2807, 0.5379, 0.7848], ["O", 0.4415, 0.9871, 0.4934], ["Sc", 0.4018, 0.0903, 0.85], ["O", 0.3317, 0.1917, 0.5988], ["O", 0.9912, 0.7361, 0.8729], ["O", 0.8809, 0.2622, 0.706], ["O", 0.7693, 0.2584, 0.505], ["O", 0.1299, 0.1329, 0.4691], ["Sc", 0.6301, 0.3654, 0.9056], ["Er", 0.1116, 0.2562, 0.5958], ["Er", 0.9774, 0.6071, 0.7309], ["O", 0.1138, 0.7724, 0.5907], ["O", 0.344, 0.1316, 0.7889], ["O", 0.6262, 0.6273, 0.4687], ["O", 0.4435, 0.4822, 0.4971], ["O", 0.0384, 0.9418, 0.7955], ["O", 0.6931, 0.5057, 0.8557], ["O", 0.6111, 0.7786, 0.7416], ["Sc", 0.104, 0.6197, 0.9117], ["O", 0.7523, 0.9908, 0.9454], ["O", 0.9326, 0.4718, 0.7947], ["Sc", 0.0557, 0.1699, 0.6993], ["O", 0.5814, 0.1386, 0.7417], ["Sc", 0.5375, 0.4517, 0.8146], ["O", 0.2243, 0.7151, 0.7973], ["Sc", 0.9444, 0.0937, 0.8206], ["Sc", 0.6427, 0.0935, 0.9058], ["O", 0.5934, 0.5819, 0.67], ["O", 0.8777, 0.8964, 0.5816], ["O", 0.2825, 0.2017, 0.8852]]}, "definitions": "The barrier for holes is the channel's valence edge less the insulator's, and that for electrons is the insulator's conduction edge less the channel's. By our own rule, the glass's valence edge passes over one filled level for every 20 anions, which in oxides usually puts it 0.2 to 0.7 eV under the highest, and with nitrogen can put it further. Its conduction edge passes over up to as many empty levels that are spread over fewer than ten atoms.", "run_times": ["r²SCAN and HSE06 on the channel's crystal in our DFT code (8 atoms): 26 s on 16 vCPUs (Intel Xeon).", "melt, quench and vibrations of the glass with PET-MAD, 6 runs (100 atoms): 1,855 to 2,934 s each on 4 vCPUs (AMD EPYC).", "r²SCAN relaxation of the glass in our DFT code, 6 runs (100 atoms): 151 to 517 s each on 16 vCPUs (AMD EPYC, Intel Xeon).", "levels of the glass in our DFT code, once with HSE06 and twice with dielectric-dependent PBE0, 6 runs (100 atoms): 275 to 512 s each on 16 vCPUs (AMD EPYC, Intel Xeon).", "melt and quench of the insulator on the channel with PET-MAD, 10 runs (219 atoms): 713 to 1,562 s each on 16 vCPUs (AMD EPYC, Intel Xeon).", "r²SCAN relaxation of the stack in our DFT code, 10 runs (219 atoms): 120 to 293 s each on 16 vCPUs (AMD EPYC, Intel Xeon)."]}